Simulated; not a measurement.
{"formula": "Fe2CoSi", "space_group": "Pmmm", "property": "magnetocrystalline anisotropy and orbital moments", "method": {"name": "r²SCAN with spin–orbit coupling, in the projected form, by second variation, summed by tetrahedra", "program": "dft", "known_error": "On 20 ferromagnetic metals in our tests, given their measured structures and orders, it had the measured easy direction for 16 and the anisotropy constant within a factor of two for 10, but another order can reverse its sign. r²SCAN has no unique form for spins that can tilt. On 60 random magnets with small cells, in the DFT code but with smearing, older PAW data and coarser k-meshes, the spin–orbit part in its multicollinear form, which we trust less, differed from the projected form's by a median of 21%, and had the other sign for 6. In the projected form, second variation came within 10% of self-consistent runs for 56 of the 58 of those that had both."}, "notes": ["The anisotropy is for 0 K, and includes the dipolar energy. We haven't tested the orbital moments against measurements.", "An element's sites are numbered as they come in the structure.", "The remaining notes are on the crystal's structure and ground state.", "r²SCAN puts the magnetic metals Cr, Fe and Co too low in energy beside many of their compounds, so one that has been made can seem unstable, most of all where that element is among its competing phases.", "r²SCAN can give a metal moments that are too large, or that the real one lacks, and can choose the wrong order."], "caution": "Some of these results are doubtful; see the notes after them.", "values": {"anisotropy_constant_MJ_per_m3": 0.0014, "anisotropy_energy_meV_per_magnetic_atom": 0.0001, "hard_axis": "a", "direction_is_clear_of_the_k_point_error": false, "spin_magnetisation_T": 1.52, "orbital_moments_μB": {"spins along b": {"Fe1": 0.044, "Fe2": 0.035, "Co": 0.052}, "spins along c": {"Fe1": 0.047, "Fe2": 0.042, "Co": 0.033}}}, "measured": ["Measured on Fe2CoSi (inverse Heusler Xa (Hg2CuTi type), F-43m): saturation moment per atom 1.248 μB.", "Measured on Fe2CoSi (F-43m): saturation moment per atom 1.22 μB (polycrystal, 5 K, SQUID magnetometry at 5 T)."], "structure": {"cell": {"a": 2.839, "b": 3.918, "c": 3.946}, "sites": [["Fe", "1a", 0, 0, 0], ["Fe", "1f", 0.5, 0.5, 0], ["Co", "1d", 0.5, 0, 0.5], ["Si", "1g", 0, 0.5, 0.5]], "relaxed_in": "r²SCAN", "starting_structure": "a calculated one from the Alexandria database"}, "ground_state": {"method": "r²SCAN", "program": "dft", "energy_above_hull_meV_per_atom": 76, "magnetic_order": "ferromagnetic"}, "notes_on_the_results": {"notes": ["Spin–orbit coupling is added to the collinear state by second variation. In r²SCAN the spin moments within atomic spheres are Fe1 2.85, Fe2 2.04, Co 1.25, Si −0.10 μB. The magnetic atoms are taken to be those of Fe1, Fe2 and Co.", "The easiest direction comes out as b. Spins along c cost 0.0001 meV per magnetic atom more, and along a, the hardest, 0.0788. The barrier between the first two is K = 0.001 MJ/m³, to within about 0.023 from the k-points and how they are summed. K is too near its error, so which direction is easier isn't settled.", "In meV per magnetic atom, the energy along c less that along b is made of −0.0189 from spin–orbit coupling in second variation with smearing, −0.0009 from removing the smearing and +0.0199 from the dipolar fields between the atoms (without a sample's shape). Half the change in each element's spin–orbit energy is Fe −0.0880, Co +0.0684, Si +0.0010. That splits what two elements cause together equally between them, and would add up to the first part if second order were exact.", "Orbital moments are means over a site's atoms, projected on orthogonalised (Löwdin) atomic orbitals, in second variation, and positive where parallel to the atom's spin.", "The anisotropy field 2|K|/M would be 0.0023 T and the hardness 0.03, but no field, magnetic hardness or energy product is given as a value, since K's sign isn't settled.", "The elements' parts nearly cancel, so second variation may be far off a self-consistent result.", "The dipolar part is summed over the spin density of the run without spin–orbit coupling. It leaves out each atom's field on itself, taking an atom to be all the points that lie nearest to it. With touching spheres as the atoms, it would be +0.0197 meV per magnetic atom, in place of +0.0199.", "In its projected form, r²SCAN sees the spin density only along the direction that is being tested, so a tilt of the spins away from that direction has no exchange field.", "The finest k-mesh has 8,192 points. The directions' energies are summed on it by tetrahedra, which have no smearing but converge more slowly with the k-mesh. The density, the spin and orbital moments and the elements' shares have a Gaussian smearing of 0.1 eV. The PAW data and the cutoff, of 561 eV, are the defaults of the DFT code.", "The remaining notes are on the crystal's structure and ground state.", "Another structure of this formula, one from the Materials Project in space group F-43m, lies 63 meV per atom below the crystal."]}, "run_times": {"this_property": ["r²SCAN single point (4 atoms, 1,024 k-points, spin-polarised): 10 s on 4 vCPUs (Intel Xeon).", "NumPy and SciPy, dipolar sum over the spin density: 1 s on 4 vCPUs (Intel Xeon).", "r²SCAN single point with force-theorem magnetic anisotropy, continued from the converged state (4 atoms, 1,024 k-points, 8,192-point k-mesh for the non-self-consistent bands, spin-polarised): 80 s on 4 vCPUs (Intel Xeon).", "Together these used 6.1 vCPU-minutes."]}}